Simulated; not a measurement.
{"formula": "Co6GaAl5", "space_group": "Cmmm", "property": "phonon spectrum", "method": {"name": "harmonic phonons by finite displacements in r²SCAN", "program": "The DFT code for the forces and phonopy 4.13 for the interpolation, with our own scripts for the force constants and sums", "known_error": "In our tests on crystals that r²SCAN makes magnetic metals, the highest optical frequency at Γ, without any longitudinal shift, was typically 4% from the measured one and at worst 19% (12 crystals), but it gave a stable ferromagnet (hcp Co) a large imaginary mode in two programs."}, "notes": ["The force constants are from frozen waves at 12 distinct wavevectors, on a superlattice that is at least 11 Å across.", "The k-mesh stands for a supercell 43 Å across, and not the 48 or more that we aim at in a metal, to keep within our limits on one calculation's memory and time.", "Its magnetic state has less symmetry than its space group, as has any distortion that comes with it, which can split modes, and where it makes two kinds of one named point, the softer is listed.", "The electrons are smeared by 0.15 eV, which weakens any anomaly that comes from the Fermi surface.", "The sums over the modes are given whether or not the crystal survives to each temperature, and leave out anharmonicity, thermal expansion, the electrons' part and the spins' part.", "The k-points can move a metal's low modes far: in our tests a denser mesh raised one by half in one metal, and made a large imaginary one real in another.", "The spectrum is that of this magnetic state, and weak moments that the real metal lacks could hide an instability.", "An instability that the Fermi surface causes between the calculated wavevectors could be missed, as could a weak one to a uniform strain.", "The Debye temperature is that of a Debye spectrum with the same mean frequency, and can lie far from the usual one, which rests on the sound waves.", "The dispersion's lines are in the reciprocal axes of the conventional cell, and run from Γ up to the wave that doubles the primitive cell. A point with * is interpolated, which is least sure for the lowest branches, and can make a real mode imaginary. The moments make some equivalent directions unlike. Each line is only one of those, and its indices don't say which.", "Wavevectors q are in the reciprocal axes of the conventional cell. After ≡ comes the shortest equivalent one.", "The remaining notes are on the crystal's structure and ground state.", "r²SCAN can give a metal moments that are too large, or that the real one lacks, and can choose the wrong order."], "caution": "The crystal's structure or ground state is in some doubt; see the notes after the results.", "values": {"has_imaginary_modes": false, "highest_frequency_cm-1": 423, "optical_frequencies_at_gamma_cm-1": [147, 168, 194, 195, 210, 212, 217, 218, 227, 228, 231, 234, 238, 241, 242, 252, 258, 261, 299, 315, 318, 329, 342, 345, 348, 361, 361, 366, 368, 376, 385, 387, 423], "frequencies_at_zone_boundary_cm-1": {"q = (1, 0, 0) ≡ (0, 1, 0)": [92, 96, 119, 126, 161, 176, 184, 188, 208, 210, 211, 217, 219, 228, 239, 241, 243, 246, 257, 258, 276, 305, 317, 327, 338, 338, 348, 353, 356, 356, 363, 374, 383, 391, 397, 405], "q = (0, 0, 1/2)": [127, 129, 137, 138, 173, 176, 190, 200, 201, 202, 206, 208, 218, 219, 220, 233, 235, 236, 264, 267, 269, 323, 327, 337, 342, 346, 347, 349, 357, 358, 360, 373, 374, 374, 384, 398], "q = (1, 0, 1/2) ≡ (0, 1, 1/2)": [134, 140, 144, 147, 152, 161, 161, 163, 200, 208, 218, 221, 232, 235, 238, 239, 244, 245, 249, 260, 266, 337, 338, 338, 338, 338, 340, 340, 349, 364, 365, 367, 370, 372, 378, 391], "q = (1/2, 1/2, 0)": [145, 159, 164, 172, 182, 193, 201, 204, 211, 213, 213, 214, 231, 232, 233, 237, 242, 246, 248, 249, 261, 297, 302, 309, 317, 325, 338, 341, 364, 368, 372, 382, 388, 395, 397, 423], "q = (1/2, 1/2, 1/2)": [153, 156, 172, 176, 176, 196, 198, 201, 208, 215, 222, 224, 226, 227, 228, 241, 242, 242, 246, 257, 274, 297, 327, 327, 330, 330, 352, 353, 357, 360, 361, 367, 367, 368, 384, 405]}, "dispersion_cm-1": {"(ζ, 0, 0)": {"ζ = 0": [0, 0, 0, 147, 168, 194, 195, 209, 212, 217, 218, 227, 228, 231, 234, 238, 241, 242, 252, 258, 261, 299, 315, 318, 329, 342, 345, 349, 361, 361, 366, 368, 376, 385, 387, 423], "ζ = 1/2*": [131, 163, 169, 183, 184, 196, 198, 200, 202, 212, 212, 218, 230, 232, 234, 238, 240, 242, 249, 250, 254, 303, 305, 308, 309, 323, 335, 354, 361, 364, 376, 386, 389, 396, 398, 415], "ζ = 1": [92, 96, 119, 126, 161, 176, 184, 188, 208, 210, 211, 217, 219, 228, 239, 241, 243, 246, 257, 258, 276, 305, 317, 327, 338, 338, 348, 353, 356, 356, 363, 374, 383, 391, 397, 405]}, "(0, ζ, 0)": {"ζ = 0": [0, 0, 0, 147, 168, 194, 195, 209, 212, 217, 218, 227, 228, 231, 234, 238, 241, 242, 252, 258, 261, 299, 315, 318, 329, 342, 345, 349, 361, 361, 366, 368, 376, 385, 387, 423], "ζ = 1/2*": [49, 64, 97, 130, 170, 173, 184, 209, 211, 211, 219, 225, 231, 233, 235, 238, 242, 246, 248, 254, 272, 302, 316, 327, 328, 339, 350, 352, 357, 359, 362, 373, 377, 388, 392, 416], "ζ = 1": [92, 96, 119, 126, 161, 176, 184, 188, 208, 210, 211, 217, 219, 228, 239, 241, 243, 246, 257, 258, 276, 305, 317, 327, 338, 338, 348, 353, 356, 356, 363, 374, 383, 391, 397, 405]}, "(0, 0, ζ)": {"ζ = 0": [0, 0, 0, 147, 168, 194, 195, 209, 212, 217, 218, 227, 228, 231, 234, 238, 241, 242, 252, 258, 261, 299, 315, 318, 329, 342, 345, 349, 361, 361, 366, 368, 376, 385, 387, 423], "ζ = 1/4*": [69, 70, 103, 156, 178, 181, 187, 195, 204, 215, 216, 218, 228, 230, 230, 234, 235, 242, 256, 260, 265, 315, 320, 322, 341, 342, 342, 353, 359, 363, 364, 369, 374, 377, 381, 416], "ζ = 1/2": [127, 129, 137, 138, 173, 176, 190, 200, 201, 202, 206, 208, 218, 219, 220, 233, 235, 236, 264, 267, 269, 323, 327, 337, 342, 346, 347, 349, 357, 358, 360, 373, 374, 374, 384, 398]}}, "density_of_states": {"bin_width_cm-1": 25, "percent_of_modes": [0, 0, 0, 1, 2, 3, 6, 9, 14, 16, 7, 0, 7, 11, 12, 10, 2]}, "mean_frequency_cm-1": 268, "mean_frequency_by_element_cm-1": {"Co": 227, "Ga": 202, "Al": 331}, "debye_temperature_of_the_mean_frequency_K": 514, "widest_gap_cm-1": 19, "branch_groups": [{"branches": 21, "range_cm-1": [0, 275], "kinetic_energy_percent": {"Co": 75, "Ga": 14, "Al": 11}}, {"branches": 15, "range_cm-1": [294, 423], "kinetic_energy_percent": {"Al": 85, "Co": 14}}], "zero_point_energy_meV_per_atom": 49.9, "vibrational_free_energy_meV_per_atom": {"50 K": 50, "100 K": 49, "200 K": 40, "298 K": 21, "600 K": -74, "1000 K": -258}, "vibrational_entropy_J_per_K_mol_atoms": {"50 K": 0.5, "100 K": 4.0, "200 K": 13.6, "298 K": 21.7, "600 K": 37.8, "1000 K": 50.2}, "isochoric_heat_capacity_J_per_K_mol_atoms": {"50 K": 1.9, "100 K": 9.1, "200 K": 18.3, "298 K": 21.6, "600 K": 24.0, "1000 K": 24.6}, "isochoric_specific_heat_at_298_K_J_per_g_K": 0.463, "mean_on_site_force_constant_N_per_m": {"Co": 191, "Ga": 182, "Al": 181}, "rms_displacement_along_one_axis_at_298_K_Å": {"Co": 0.058, "Ga": 0.06, "Al": 0.062}, "rms_displacement_along_one_axis_at_0_K_Å": {"Co": 0.037, "Ga": 0.036, "Al": 0.045}, "rms_displacement_by_axis_at_298_K_Å": {"Co": {"a": 0.059, "b": 0.059, "c": 0.058}, "Ga": {"a": 0.061, "b": 0.061, "c": 0.059}, "Al": {"a": 0.062, "b": 0.062, "c": 0.061}}}, "structure": {"cell": {"a": 4.032, "b": 12.099, "c": 5.622}, "sites": [["Co", "4k", 0, 0, 0.2498], ["Co", "8n", 0, 0.3334, 0.2501], ["Ga", "2b", 0.5, 0, 0], ["Al", "2c", 0.5, 0, 0.5], ["Al", "4i", 0, 0.1678, 0], ["Al", "4j", 0, 0.1669, 0.5]], "relaxed_in": "r²SCAN", "starting_structure": "a calculated one from the Alexandria database"}, "ground_state": {"method": "r²SCAN", "program": "dft", "energy_above_hull_meV_per_atom": 0, "magnetic_order": "antiferromagnetic"}, "notes_on_the_results": {"notes": ["The zone's boundary is listed only where a wave doubles the cell. The softest mode there has 57% of its kinetic energy on Co, 29% on Ga and 14% on Al, and moves the atoms mostly along a.", "The forces are those of its calculated antiferromagnetic order at 0 K.", "The remaining notes are on the crystal's structure and ground state.", "In its magnetic order, a distortion strains the crystal by up to 1.5%, which is averaged out in the structure that is given."]}, "run_times": {"this_property": ["r²SCAN single point, 144 runs (spin-polarised): from 32 s (24 atoms, 256 k-points) to 15 min (48 atoms, 128 k-points) on 16 vCPUs, summing to 10 h.", "phonopy, phonon spectrum and thermal properties from given force constants (12 atoms): 2 s on 4 vCPUs (AMD EPYC).", "phonopy, phonon density of states from given force constants (12 atoms): 2 s on 4 vCPUs (AMD EPYC).", "phonopy, phonon dispersion from given force constants (12 atoms): 1 s on 4 vCPUs (AMD EPYC).", "Together these used 165 vCPU-hours."]}}